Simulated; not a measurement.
{"formula": "CsMnI3", "space_group": "P6_3/mmc", "property": "effective masses", "method": {"name": "r²SCAN+U+rVV10 without spin–orbit coupling or phonons, as the bare bands' conductivity masses, averaged over each edge's carriers at 300 K", "program": "The DFT code and BoltzTraP2 26.3.1", "known_error": "We have no test on magnets, whose masses depend strongly on the functional and the U."}, "notes": ["A carrier's mass is the harmonic mean over directions.", "The distance to the next band is the least at one k-point, among the states within 0.1 eV of the edge.", "The masses are averaged over magnetic domains.", "Spin–orbit coupling on its heavy atoms can change the masses markedly.", "The moments are held in their order, which a real crystal may have lost at 300 K. Another order, even of nearly the same energy, can halve or double a heavy mass.", "These masses can depend strongly on the U, and with the same U two codes differed by a quarter in one of our tests. Real carriers in such a crystal may hop as small polarons, which are left out.", "The remaining notes are on the crystal's structure and ground state.", "In our tests on five chlorides and bromides, the gap in r²SCAN with a U was up to 1.5 eV too narrow.", "With spin–orbit coupling a gap in r²SCAN+U+rVV10 is usually too narrow, so it needn't be nearer the real one than the gap without.", "r²SCAN+U+rVV10 can choose the wrong magnetic order, or give one to a crystal that really has none."], "caution": "The crystal's structure or ground state is in some doubt; see the notes after the results.", "structure": {"cell": {"a": 8.157, "c": 6.883}, "sites": [["Cs", "2c", "1/3", "2/3", 0.25], ["Mn", "2a", 0, 0, 0], ["I", "6h", 0.8341, 0.6682, 0.25]], "relaxed_in": "r²SCAN+U+rVV10 (U = 1.7 eV on Mn)", "starting_structure": "a measured one from the Crystallography Open Database"}, "values": {"electron_mass_mₑ": 1.4, "electron_masses_by_direction_mₑ": {"in the ab plane": 1.1, "along c": 2.8}, "electron_density_of_states_mass_mₑ": 1.2, "effective_density_of_conduction_states_at_300_K_per_cm3": 3.4e+19, "distance_to_the_next_conduction_band_of_its_spin_eV": 0.01, "hole_mass_mₑ": 1.9, "hole_masses_by_direction_mₑ": {"in the ab plane": 1.4, "along c": 6.0}, "hole_density_of_states_mass_mₑ": 4.4, "effective_density_of_valence_states_at_300_K_per_cm3": 2.3e+20, "distance_to_the_next_valence_band_of_its_spin_eV": 0.0}, "ground_state": {"method": "r²SCAN+U+rVV10", "program": "dft", "energy_above_hull_meV_per_atom": 0, "magnetic_order": "antiferromagnetic"}, "notes_on_the_results": {"notes": ["The magnetic cell is twice as large as the crystal's primitive cell. That folds the bands, so the next band can be the same one, brought from another wavevector.", "The remaining notes are on the crystal's structure and ground state.", "The ground state's band edges weren't searched for again with spin–orbit coupling, so its gap with that may be too wide."]}, "run_times": {"this_property": ["r²SCAN+U+rVV10 single point with band energies, 7 runs (20 atoms, 108 k-points, spin-polarised): from 20 s (bands at 1 k-point) to 2.9 min (bands at 320 k-points) on 16 vCPUs (AMD EPYC), summing to 12 min.", "BoltzTraP2, band interpolation and Boltzmann transport (20 atoms, 32 bands, 652 irreducible k-points): 20 s on 4 vCPUs (AMD EPYC).", "Together these used 3.3 vCPU-hours."]}}